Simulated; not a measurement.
{"formula": "Ga2TeSe2", "space_group": "Cc", "property": "Bader charges", "method": {"name": "r²SCAN+rVV10, with Bader's analysis of the density", "program": "our DFT code", "known_error": "In our tests on over 100 crystals, our DFT code's and VASP's mean charges of an element differed by 0.01 e in the median, and by about 0.3 e at most, in perchlorates, where our DFT code's match a calculation with all the electrons."}, "notes": ["Sites are numbered by element in the order of the structure's list, and are given only where an element's atoms differ by 0.05 e or more.", "A Bader charge is not an oxidation state: in a salt it's usually smaller, and in an alloy it also counts how the atoms share the space.", "Our own script averages the atoms' charges, and gives any maximum of the density on a bond between two like atoms of a non-metal or metalloid to those atoms.", "The values leave out spin–orbit coupling.", "The remaining notes are on the crystal's structure and ground state.", "The gap in r²SCAN+rVV10 is typically 20 to 30% too narrow, by our tests."], "caution": "The crystal's structure or ground state is in some doubt; see the notes after the results.", "values": {"mean_charges_e": {"Ga": 0.94, "Te": -0.44, "Se": -0.72}, "charges_of_unlike_sites_e": {"Ga1": 0.98, "Ga2": 0.89}, "mean_basin_volumes_Å3": {"Ga": 15.8, "Te": 38.4, "Se": 33.4}}, "structure": {"cell": {"a": 11.899, "b": 7.017, "c": 7.638, "beta": 120.88}, "sites": [["Ga", "4a", 0, 0.0547, 0], ["Ga", "4a", 0.1673, 0.3934, 0.5057], ["Te", "4a", 0.0171, 0.4164, 0.1082], ["Se", "4a", 0.2065, 0.0895, 0.6528], ["Se", "4a", 0.3642, 0.4118, 0.1246]], "relaxed_in": "r²SCAN+rVV10", "starting_structure": "a calculated one from the Open Quantum Materials Database"}, "ground_state": {"method": "r²SCAN+rVV10", "program": "our DFT code", "energy_above_hull_meV_per_atom": 26, "magnetic_order": "none"}, "notes_on_the_results": {"notes": ["The remaining notes are on the crystal's structure and ground state.", "The crystal lies 26 meV per atom above another structure of this formula, one from the Materials Project in space group I4_1md."]}, "run_times": {"this_property": ["Our DFT code, r²SCAN+rVV10 single point with Bader charges (10 atoms, 144 k-points): 18 s on 16 vCPUs (AMD EPYC)."]}}